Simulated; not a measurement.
{"formula": "Mg6NiIn2", "space_group": "P-62m", "property": "plasma frequency and Fermi velocity", "method": {"name": "r²SCAN", "program": "The DFT code and BoltzTraP2 26.3.1", "known_error": "In our tests on 28 metals, its plasma frequencies missed the measured ones by 13% in the median and were mostly too high, most of all in the magnets Fe and FeSn, at 1.7 and 2.6 times the measured."}, "notes": ["BoltzTraP2 interpolated the bands from 1568 irreducible k-points. The sums over the Fermi surface are at 300 K, without spin–orbit coupling. The plasma frequency is Drude's, unscreened. All electrons are taken to have one mean free path λ, which isn't calculated. Correlations that make electrons heavier are left out."], "values": {"plasma_frequency_eV": 5.31, "rms_fermi_velocity_1e5_m_per_s": 7.84, "resistivity_times_mean_free_path_1e-16_ohm_m2": 14.7, "lowest_plasma_frequency_eV": 5.11, "highest_plasma_frequency_eV": 5.7, "resistivity_times_mean_free_path_along_best_axis_1e-16_ohm_m2": 13.8, "resistivity_times_mean_free_path_along_worst_axis_1e-16_ohm_m2": 15.2}, "structure": {"cell": {"a": 8.002, "c": 3.343}, "sites": [["Mg", "3f", 0.3631, 0, 0], ["Mg", "3g", 0.7521, 0, 0.5], ["Ni", "1a", 0, 0, 0], ["In", "2d", "1/3", "2/3", 0.5]], "relaxed_in": "r²SCAN", "starting_structure": "a calculated one from the Alexandria database"}, "ground_state": {"method": "r²SCAN", "program": "dft", "energy_above_hull_meV_per_atom": 6, "magnetic_order": "none"}, "notes_on_the_results": {"notes": ["The plasma frequency is 5.11 eV in the ab plane and 5.70 along c, with a root mean square of 5.31. On their own k-mesh, these sums have 0.36 states per eV and atom at the Fermi level.", "The resistivity times λ is 15.2 × 10⁻¹⁶ Ω m² in the ab plane and 13.8 along c, with a harmonic mean of 14.7."]}, "run_times": {"this_property": ["r²SCAN single point with band energies, 2 runs (9 atoms, 300 k-points): 21 s (bands at 56 k-points) and 31 s (bands at 110 k-points) on 4 vCPUs (AMD EPYC).", "r²SCAN single point with band energies, 7 runs (9 atoms, 300 k-points): from 12 s (bands at 266 k-points) to 41 s (bands at 1,568 k-points) on 16 vCPUs (AMD EPYC), summing to 2.4 min.", "BoltzTraP2, band interpolation and Boltzmann transport, 5 runs (9 atoms): from 15 s (5 bands, 266 irreducible k-points) to 41 s (7 bands, 1,568 irreducible k-points) on 4 vCPUs (AMD EPYC), summing to 1.8 min.", "Together these used 49 vCPU-minutes."]}}